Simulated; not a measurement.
{"formula": "TaVPd6", "space_group": "P4/mmm", "property": "orbital make-up of the electronic states", "method": {"name": "r²SCAN, with Löwdin's projections of the states", "program": "our DFT code", "known_error": "In our tests on 61 crystals, our DFT code and VASP agreed within 0.05 eV on a centre and 1 point on a share nine times in ten, but another choice of orbitals often changes a share by 10 to 60% of itself, and typically moves a centre by 0.1 eV, or by 0.3 for an early metal's d and 0.7 for a metal's p."}, "notes": ["Our DFT code projects the states on free atoms' orbitals, made orthogonal by Löwdin's method, and our own script averages over energy, so counts and shares are approximate.", "A shell's centre is the mean energy of the middle 80% of its filled states, over all its element's atoms, and its marks are the means around their 10% and 90% points. Its count includes its share of the bonds, so a formally empty shell has one too.", "Energies are from the Fermi level, and states are counted down to −12 eV, or −17 for Ta 5d and V 3d. A shell may have gaps between its marks, so its centre is a mean and needn't be a level. Weight in a distant band can pull a mark far out, and the centre too.", "Densities of states are of both spins, and are converged to about 5%, except beside narrow peaks and in dips. Those at the Fermi level are averaged over about 0.1 eV, so beside a steep edge they take in its tail.", "The rest of the states lies in shells that aren't named, such as most elements' outer s, or in no orbital, as between the atoms. Most metals' empty p shells aren't projected on, so their neighbours' counts and shares take in part of that weight.", "These states are calculated without spin–orbit coupling, which would split Ta 5d.", "The remaining notes are on the crystal's structure and ground state.", "r²SCAN can give a metal moments that are too large, or that the real one lacks, and can choose the wrong order."], "values": {"filled_shells": {"Ta 5d": {"electrons_per_atom": 3.6, "centre_eV": -3.61, "lower_mark_eV": -5.7, "upper_mark_eV": -0.9}, "V 3d": {"electrons_per_atom": 3.7, "centre_eV": -1.69, "lower_mark_eV": -4.6, "upper_mark_eV": -0.2}, "Pd 4d": {"electrons_per_atom": 9.3, "centre_eV": -3.45, "lower_mark_eV": -5.4, "upper_mark_eV": -1.4}}, "states_at_the_fermi_level_per_eV_per_atom": 0.34, "mean_states_per_eV_per_atom_in_ranges_from_the_fermi_level": {"−1.5 to 0 eV": 0.79, "−0.3 to 0 eV": 0.49, "0 to 0.3 eV": 0.24, "0 to 1.5 eV": 0.8}, "shares_at_the_fermi_level_percent": {"V 3d": 38, "Pd 4d": 24, "Ta 5d": 19, "the rest": 19}, "states_at_the_fermi_level_per_eV_per_atom_of_its_element": {"Ta 5d": 0.51, "V 3d": 1.02, "Pd 4d": 0.11}}, "structure": {"cell": {"a": 5.571, "c": 3.88}, "sites": [["Ta", "1a", 0, 0, 0], ["V", "1c", 0.5, 0.5, 0], ["Pd", "2f", 0, 0.5, 0], ["Pd", "4k", 0.2468, 0.2468, 0.5]], "relaxed_in": "r²SCAN", "starting_structure": "a calculated one from the Alexandria database"}, "ground_state": {"method": "r²SCAN", "program": "our DFT code", "energy_above_hull_meV_per_atom": 4, "magnetic_order": "antiferromagnetic"}, "notes_on_the_results": {"notes": ["Within 1.5 eV of the Fermi level the density of states, per eV and atom and averaged over about 0.1 eV, is highest (1.39) at +1.35 eV. Within 1.5 eV of the Fermi level it is lowest (0.21) at +0.25 eV."]}, "run_times": {"this_property": ["Our DFT code, r²SCAN single point with density of states (16 atoms, 252 k-points, 1,452-point k-mesh for the density of states, spin-polarised): 86 s on 16 vCPUs (AMD EPYC)."]}}